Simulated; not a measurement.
{"formula": "KGdP4O12", "space_group": "P2_1/c", "property": "electric field gradients and quadrupole couplings", "method": {"name": "r²SCAN", "program": "dft", "known_error": "In our tests on 74 crystals, none a known magnet or with a U, 83 quadrupole couplings lay typically 10% from the measured ones, but small ones can be far off, and in four salts with nearly degenerate d orbitals Fe's Mössbauer splittings were mostly 1.6 to 3 times too large."}, "notes": ["The gradients are for atoms at rest. Vzz is the tensor's principal value of largest size. A coupling is the size of eQVzz/h, for the isotope's tabulated quadrupole moment Q (Stone, IAEA, INDC(NDS)-0833, 2021). A site's number counts its element's sites in the structure's order.", "Spin–orbit coupling is left out, which can move the gradients at and beside Gd. In our tests it moved some heavy elements' by next to nothing, and Bi's in Bi₂Se₃ by over half.", "The gradient at Gd is less sure than the known error says: in our tests on three metals, Gd's was 0.4 to 1.6 times the measured one.", "The gradients are those of the magnetic state, whose order, uneven filling of the orbitals or slight distortion can give a site a gradient or an asymmetry that the structure's symmetry forbids. Where it makes a site's atoms differ, the largest is given. An NQR line leaves out the hyperfine field of that order, which would split it.", "The remaining notes are on the crystal's structure and ground state.", "The gap in r²SCAN is typically 20 to 30% too narrow, by our tests.", "r²SCAN can choose the wrong magnetic order, or give one to a crystal that really has none."], "caution": "Some of these results are doubtful; see the notes after them.", "values": {"sites": {"K": {"Vzz_1e21_V_per_m2": -1.51, "asymmetry": 0.68, "Vzz_axis": "towards a neighbouring O", "isotope": "39K", "quadrupole_coupling_size_MHz": 2.2, "highest_NQR_line_MHz": 1.18}, "Gd": {"Vzz_1e21_V_per_m2": -9.95, "asymmetry": 0.97, "isotope": "155Gd", "quadrupole_coupling_size_MHz": 306, "highest_NQR_line_MHz": 175}, "P1": {"Vzz_1e21_V_per_m2": -7.37, "asymmetry": 0.54}, "P2": {"Vzz_1e21_V_per_m2": -7.5, "asymmetry": 0.55}, "P3": {"Vzz_1e21_V_per_m2": -7.81, "asymmetry": 0.38}, "P4": {"Vzz_1e21_V_per_m2": -7.36, "asymmetry": 0.4}, "O1": {"Vzz_1e21_V_per_m2": 13.0, "asymmetry": 0.5, "isotope": "17O", "quadrupole_coupling_size_MHz": 8.05, "highest_NQR_line_MHz": 2.31}, "O2": {"Vzz_1e21_V_per_m2": 8.08, "asymmetry": 0.23, "isotope": "17O", "quadrupole_coupling_size_MHz": 5.0, "highest_NQR_line_MHz": 1.48}, "O3": {"Vzz_1e21_V_per_m2": 8.54, "asymmetry": 0.12, "isotope": "17O", "quadrupole_coupling_size_MHz": 5.29, "highest_NQR_line_MHz": 1.58}, "O4": {"Vzz_1e21_V_per_m2": 13.5, "asymmetry": 0.32, "isotope": "17O", "quadrupole_coupling_size_MHz": 8.34, "highest_NQR_line_MHz": 2.45}, "O5": {"Vzz_1e21_V_per_m2": 8.37, "asymmetry": 0.31, "isotope": "17O", "quadrupole_coupling_size_MHz": 5.18, "highest_NQR_line_MHz": 1.53}, "O6": {"Vzz_1e21_V_per_m2": 13.6, "asymmetry": 0.45, "isotope": "17O", "quadrupole_coupling_size_MHz": 8.39, "highest_NQR_line_MHz": 2.43}, "O7": {"Vzz_1e21_V_per_m2": 13.1, "asymmetry": 0.5, "isotope": "17O", "quadrupole_coupling_size_MHz": 8.14, "highest_NQR_line_MHz": 2.34}, "O8": {"Vzz_1e21_V_per_m2": 8.55, "asymmetry": 0.04, "isotope": "17O", "quadrupole_coupling_size_MHz": 5.29, "highest_NQR_line_MHz": 1.59}, "O9": {"Vzz_1e21_V_per_m2": 8.49, "asymmetry": 0.14, "isotope": "17O", "quadrupole_coupling_size_MHz": 5.25, "highest_NQR_line_MHz": 1.57}, "O10": {"Vzz_1e21_V_per_m2": 8.67, "asymmetry": 0.04, "isotope": "17O", "quadrupole_coupling_size_MHz": 5.37, "highest_NQR_line_MHz": 1.61}, "O11": {"Vzz_1e21_V_per_m2": 8.3, "asymmetry": 0.16, "isotope": "17O", "quadrupole_coupling_size_MHz": 5.14, "highest_NQR_line_MHz": 1.53}, "O12": {"Vzz_1e21_V_per_m2": 8.61, "asymmetry": 0.09, "isotope": "17O", "quadrupole_coupling_size_MHz": 5.33, "highest_NQR_line_MHz": 1.6}}}, "structure": {"cell": {"a": 10.387, "b": 8.987, "c": 12.766, "beta": 125.55}, "sites": [["K", "4e", 0.2527, 0.0719, 0.0439], ["Gd", "4e", 0.315, 0.7281, 0.8149], ["P", "4e", 0.0186, 0.0223, 0.2689], ["P", "4e", 0.1968, 0.6052, 0.0195], ["P", "4e", 0.3191, 0.1698, 0.3587], ["P", "4e", 0.3865, 0.0956, 0.7401], ["O", "4e", 0.0346, 0.5469, 0.8922], ["O", "4e", 0.0622, 0.5893, 0.7078], ["O", "4e", 0.1417, 0.59, 0.314], ["O", "4e", 0.1482, 0.1532, 0.3319], ["O", "4e", 0.1609, 0.7064, 0.0918], ["O", "4e", 0.2631, 0.0514, 0.5929], ["O", "4e", 0.274, 0.2083, 0.7503], ["O", "4e", 0.3002, 0.6585, 0.9823], ["O", "4e", 0.3635, 0.0308, 0.3235], ["O", "4e", 0.4234, 0.2381, 0.4886], ["O", "4e", 0.4267, 0.5361, 0.3248], ["O", "4e", 0.4814, 0.6821, 0.7441]], "relaxed_in": "r²SCAN", "starting_structure": "a measured one from the Crystallography Open Database"}, "ground_state": {"method": "r²SCAN", "program": "dft", "energy_above_hull_meV_per_atom": 0, "magnetic_order": "ferromagnetic", "kind_of_order_is_decided_in_this_method": false}, "notes_on_the_results": {"notes": ["Where the asymmetry is near 1, Vzz's sign and axis say little.", "The remaining notes are on the crystal's structure and ground state.", "The magnetic order is undecided, since the lowest states are too close to rank with confidence."]}, "run_times": {"this_property": ["r²SCAN single point with electric field gradients (72 atoms, 48 k-points, spin-polarised): 5.7 min on 16 vCPUs (Intel Xeon)."]}}